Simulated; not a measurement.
{"property": "adsorption energy", "adsorbate": "Htfac", "adsorbate_name": "trifluoroacetylacetone (enol)", "adsorbate_formula": "C5H5F3O2", "surface": "bare RuAl(110)", "series": ["Adsorption of the β-diketones on bare RuAl(110), changing the end groups", "Adsorption of Htfac on bare silicides and aluminides, changing the compound"], "definition": "The energy of the slab with one adsorbate, less those of the relaxed clean slab and the free adsorbate, so that a negative one means binding. It has no zero-point, thermal or spin–orbit term.", "method": "Plane-wave PAW DFT, with a dipole correction and Gaussian smearing of 0.2 eV, extrapolated to none. r²SCAN+rVV10 relaxed the slabs at a cutoff of 570 eV with a shifted 2×2 mesh, and their energies are single points with a Γ-centred 3×3 mesh. rev-vdW-DF2 and vdW-DF2 each relaxed the lowest structure and its references again, with no search of its own (so a looser form may be lower in it) and with the slab scaled to its own lattice, at 510 eV (570 for vdW-DF2). The free adsorbate is in a box, at Γ with 0.01 eV of smearing, relaxed from a conformer that the learned potential OrbMol chose. The DFT code's cutoffs are the middle of a smooth edge, and its single points have its search for lower electronic states. The slab's runs have no spin, though r²SCAN+rVV10 would lower the clean one's free energy at this smearing by 0.04 eV by making it magnetic, which is probably an artefact.", "slab": "The slab was cut from the bulk crystal, with 4 atomic layers. The lowest 2 are held at the bulk's places. Its cell has 32 Ru and 32 Al, and one adsorbate on one side, which is 1.00 per nm².", "search": "The learned potential PET-MAD with D3 and another learned potential proposed poses from 240 starts and 48 further moves. DFT took a few steps in 10 trials, and went on to relax 4. The search was for the whole molecule, and didn't look for its reactions, whose products may lie much lower. Starts were put in contact, so a barrier may lie between the gas and a structure here.", "known_errors": "Against 16 measured energies of NH₃ and small organic molecules on Cu, Ag, Au and Pt, r²SCAN+rVV10 failed our check. It missed them by 0.22 eV on average (31% of their mean), always binding too strongly, and changes between like cases by 0.22 eV (42%). The other methods' errors in the energies were 11% in rev-vdW-DF2, 34% in vdW-DF2 and 55% in RPBE (4 cases). None of those adsorbates had F. Against the RPA on its own structures, on Cu, Ru, Mo and TiN, r²SCAN+rVV10 bound molecules more strongly by 0.42 eV on average (44%, in 38 cases), and atoms and radicals by 0.45 eV (12%, in 17). rev-vdW-DF2 did so by 21% and 13%. In 70 random cases, two searches that were at least as thorough as this one differed by over 0.05 eV in five (by up to 1.2 eV, or about 50%), and in a sixth only one of them found a minimum with the molecule whole. So a lower structure is missed in a few per cent or more. In 25 cases, 1.3 to 2 times the area moved the energy by 0.02 eV on average (1%), and 0.19 at most. On ten metallic faces two more held layers moved CO's and O's energies by 0.06 eV on average (2%), and by 0.13 at most.", "notes": ["Relaxed again without the slab, the molecule ended 0.06 eV below its first form in r²SCAN+rVV10, and the energies count from that lower one, which needn't be the lower in the other functionals."], "adsorption_energy_eV": {"r²SCAN+rVV10": -2.12, "rev-vdW-DF2": -1.84, "vdW-DF2": -0.74}, "agreement": "The 3 functionals agree on the sign. They span 1.38 eV, or 65% of r²SCAN+rVV10's value.", "in_r²SCAN+rVV10": {"geometry": {"about": "A bond here is a distance within 0.4 Å of the sum of two covalent radii, or 0.3 Å with H.", "binding": "3 of its C are each bonded to 1 Ru of the surface; 1 of its O is bonded to 1 Al of the surface; 1 of its O is bonded to 1 Ru of the surface. Within the adsorbate 1 O–H bond opened and 1 O–H bond formed.", "bonds_to_the_surface": {"adsorbate C (which had bonds to 2 C and 1 O) to surface Ru": {"ang": [2.13, 2.17], "bond_index_ICOBI": [0.53, 0.43]}, "adsorbate C (which had bonds to 2 C and 1 H) to surface Ru": {"ang": [2.17], "bond_index_ICOBI": [0.45]}, "adsorbate O (which had bonds to 1 C and 1 H) to surface Al": {"ang": [1.85], "bond_index_ICOBI": [0.49]}, "adsorbate O (which had bonds to 1 C) to surface Ru": {"ang": [2.24], "bond_index_ICOBI": [0.23]}}, "height_of_its_lowest_O_over_the_outermost_Al_and_Ru_ang": 1.84, "largest_move_in_the_slab_but_for_H_ang": {"Ru": 0.24}, "shortest_distance_to_its_periodic_images_ang": 3.95}, "parts_of_the_energy_eV": {"straining_the_slab": 0.41, "straining_the_adsorbate": 2.58, "between_its_periodic_images_without_the_slab": -0.04, "joining_the_two_in_those_shapes": -5.07}, "rVV10's_term_within_the_whole_eV": -0.69, "bader_charges_e": {"net_on_the_adsorbate's_atoms": -1.22, "at_its_closest_bonds_before_and_after": {"adsorbate C (which had bonds to 2 C and 1 H)": [-0.03, -0.14], "adsorbate C (which had bonds to 2 C and 1 O)": [0.69, 0.38], "adsorbate O (which had bonds to 1 C and 1 H)": [-1.16, -1.31], "surface Al": [1.72, 2.1]}}, "dipole_of_the_free_adsorbate_debye": 4.21, "work_function_clean_and_covered_eV": [4.82, 4.69], "d_band_centre_of_the_clean_site_from_the_fermi_level_eV": {"Ru": -0.92}, "other_relaxed_structures": [{"binding": "3 of its C are each bonded to 1 Ru of the surface; 1 of its O is bonded to 1 Al and 1 Ru of the surface.", "closest_bonds": ["adsorbate C (which had bonds to 2 C and 1 O) to surface Ru, 2.12 Å", "adsorbate C (which had bonds to 2 C and 1 O) to surface Ru, 2.13 Å"], "energy_from_the_same_zero_eV": -2.11}, {"binding": "4 of its C are each bonded to 1 Ru of the surface; 1 of its O is bonded to 1 Al and 1 Ru of the surface; 1 of its H is bonded to 1 Ru of the surface; 1 of its O is bonded to 1 Ru of the surface.", "closest_bonds": ["adsorbate C (which had bonds to 2 C and 1 O) to surface Ru, 2.08 Å", "adsorbate C (which had bonds to 2 C and 1 O) to surface Ru, 2.17 Å"], "energy_from_the_same_zero_eV": -2.1}, {"binding": "3 of its C are each bonded to 1 Ru of the surface; 1 of its O is bonded to 2 Al and 1 Ru of the surface.", "closest_bonds": ["adsorbate C (which had bonds to 2 C and 1 O) to surface Ru, 2.09 Å", "adsorbate C (which had bonds to 2 C and 1 O) to surface Ru, 2.12 Å"], "energy_from_the_same_zero_eV": -2.1}], "structure": {"about": "In Å, from the slab's nearest atom, with z along the outward normal.", "cell_ang": [[11.907, 0.0, 0.0], [-5.954, 8.42, 0.0], [0.0, 0.0, 27.0]], "adsorbate": ["C -1.24 3.80 2.96", "C -0.76 2.63 2.14", "O -1.59 1.51 2.31", "C 0.69 2.37 2.15", "C 1.24 1.05 2.00", "O 0.36 -0.02 1.82", "C 2.30 0.70 3.02", "F 3.24 1.65 3.16", "F 1.74 0.52 4.24", "F 2.94 -0.46 2.73", "H -2.32 3.93 2.86", "H -1.01 3.61 4.02", "H -0.75 4.72 2.66", "H 1.28 3.09 2.71", "H -0.98 0.71 2.29"], "nearest_atoms_of_the_slab": ["Al 0.00 0.00 0.00", "Ru -1.53 2.23 0.19", "Ru 1.53 2.17 0.16", "Al 2.97 0.02 -0.08", "Al 0.01 4.27 -0.11", "Al -2.98 4.26 -0.08", "Ru 1.46 -2.15 -0.04", "Al -2.98 -0.01 -0.07", "Ru -1.49 6.37 -0.05", "Ru -1.48 -2.14 -0.07", "Al 2.97 4.24 -0.05", "Ru 4.45 2.12 -0.04", "Ru -4.44 2.11 -0.05", "Ru 1.48 6.36 -0.04"]}}, "as_the_other_functionals_relaxed_it": {"rev-vdW-DF2": {"lattice_longer_by_percent": 0.5, "bond_from_its_C_to_Ru_ang": 2.15}, "vdW-DF2": {"lattice_longer_by_percent": 2.7, "bond_from_its_C_to_Ru_ang": 2.2}}, "orbital_levels_from_the_vacuum_eV": {"about": "An empty level within 1.2 eV of the vacuum is left out.", "r²SCAN+rVV10": {"free_adsorbate": {"highest_filled": -6.85, "lowest_empty": -3.05}}}, "runs_below": "They are those on the slab with its adsorbate, and any that ran out of memory. The references' had like inputs, and are left out with their warnings. The first steps were stopped after six on purpose, which the DFT code can call a failure.", "run_times": ["relaxations with a learned potential, and not DFT (79 atoms): 45 s on one shared H100.", "search for poses with the learned potential PET-MAD-S 1.6.0 and D3 (79 atoms): 761 s on 16 vCPUs (AMD EPYC).", "r²SCAN+rVV10 first steps from several poses in the DFT code, 3 runs (79 atoms): 329 to 519 s each on 8 vCPUs (AMD EPYC).", "r²SCAN+rVV10 relaxation, 4 runs (79 atoms): 109 to 263 s each on 8 vCPUs (AMD EPYC, Intel Xeon).", "r²SCAN+rVV10 single point, 4 runs (79 atoms): 298 to 486 s each on 8 vCPUs (AMD EPYC, Intel Xeon).", "rev-vdW-DF2 relaxation (79 atoms): 166 s on 8 vCPUs (AMD EPYC).", "rev-vdW-DF2 single point (79 atoms): 57 s on 8 vCPUs (AMD EPYC).", "vdW-DF2 relaxation (79 atoms): 299 s on 8 vCPUs (AMD EPYC).", "vdW-DF2 single point (79 atoms): 127 s on 8 vCPUs (Intel Xeon)."]}